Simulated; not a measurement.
{"formula": "Ca2Ni17", "space_group": "R-3m", "property": "orbital make-up of the electronic states", "method": {"name": "r²SCAN, with Löwdin's projections of the states", "program": "our DFT code", "known_error": "In our tests on 61 crystals, our DFT code and VASP agreed within 0.05 eV on a centre and 1 point on a share nine times in ten, but another choice of orbitals often changes a share by 10 to 60% of itself, and typically moves a centre by 0.1 eV, or by 0.3 for an early metal's d and 0.7 for a metal's p."}, "notes": ["Our DFT code projects the states on free atoms' orbitals, made orthogonal by Löwdin's method, and our own script averages over energy, so counts and shares are approximate.", "A shell's centre is the mean energy of the middle 80% of its filled states, over all its element's atoms, and its marks are the means around their 10% and 90% points. Its count includes its share of the bonds, so a formally empty shell has one too.", "Energies are from the Fermi level, and states are counted down to −12 eV. A shell may have gaps between its marks, so its centre is a mean and needn't be a level. Weight in a distant band can pull a mark far out, and the centre too.", "Densities of states are of both spins, and are converged to about 5%, except beside narrow peaks and in dips. Those at the Fermi level are averaged over about 0.1 eV, so beside a steep edge they take in its tail.", "The rest of the states lies in shells that aren't named, such as most elements' outer s, or in no orbital, as between the atoms. Most metals' empty p shells aren't projected on, so their neighbours' counts and shares take in part of that weight.", "The empty d shell of Ca is projected on for the shares, and not for the counts.", "The d shell of Ca is wide enough to take in part of the neighbours' states, so its weight at the Fermi level can be too high.", "The remaining notes are on the crystal's structure and ground state.", "r²SCAN can give a metal moments that are too large, or that the real one lacks, and can choose the wrong order."], "values": {"filled_shells": {"Ni 3d": {"electrons_per_atom": 8.8, "centre_eV": -2.14, "lower_mark_eV": -3.9, "upper_mark_eV": -0.6}}, "states_at_the_fermi_level_per_eV_per_atom": 0.94, "mean_states_per_eV_per_atom_in_ranges_from_the_fermi_level": {"−1.5 to 0 eV": 1.96, "−0.3 to 0 eV": 1.06, "0 to 0.3 eV": 1.0, "0 to 1.5 eV": 0.61}, "shares_at_the_fermi_level_percent": {"Ni 3d": 89, "Ca 3d": 1, "the rest": 10}, "states_at_the_fermi_level_per_eV_per_atom_of_its_element": {"Ca 3d": 0.12, "Ni 3d": 0.94}}, "structure": {"cell": {"a": 8.25, "c": 11.95}, "sites": [["Ca", "6c", 0, 0, 0.3425], ["Ni", "6c", 0, 0, 0.0976], ["Ni", "9d", 0.5, 0, 0.5], ["Ni", "18f", 0.2897, 0, 0], ["Ni", "18h", 0.165, 0.835, 0.1786]], "relaxed_in": "r²SCAN", "starting_structure": "a calculated one from the Alexandria database"}, "ground_state": {"method": "r²SCAN", "program": "our DFT code", "energy_above_hull_meV_per_atom": 14, "magnetic_order": "ferromagnetic"}, "notes_on_the_results": {"notes": ["Within 1.5 eV of the Fermi level the density of states, per eV and atom and averaged over about 0.1 eV, is highest (2.99) at −1.20 eV. Within 1.5 eV of the Fermi level it is lowest (0.33) at +1.20 eV."]}, "run_times": {"this_property": ["Our DFT code, r²SCAN single point with density of states, 2 runs (19 atoms, 6×6×6 k-mesh, 11×11×11 k-mesh for the density of states, spin-polarised): 3.1 to 3.6 min each on 16 vCPUs (Intel Xeon).", "Of these, the runs added for the analysis of the shells (methods run: r²SCAN) used 50 vCPU-minutes.", "Of these, the runs added for the analysis of the Fermi level (methods run: r²SCAN) used 57 vCPU-minutes.", "A calculation may also rest on runs that weren't added for it."]}}